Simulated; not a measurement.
{"series": "recombinative desorption, as the strain changes (reaction: H* + H* → H₂(g); crystal: Ge; face: (001)-2×1; cover of the other sites: H; at neighbouring atoms of two dimers in one row (Ge–H and Ge–H))", "what_changes": "the strain", "about": "These values are gathered from the members' own records, and the series may have further members that aren't given here. A pair of members is compared in the methods that have both. The methods disagree on it if two put it in opposite orders, each by more than any stated margin, and it's otherwise too close to tell if one is within that margin. Signs are counted likewise. A percentage is null where the mean size is within the margin. Agreement between methods doesn't show that they're right.", "quantities": [{"quantity": "the barrier from the lowest earlier minimum on the surface to the saddle, in eV", "methods_and_checks": ["Plane-wave PAW DFT on slabs in the DFT code, with no zero-point terms. A learned potential proposed the structures, r²SCAN+rVV10 converged them, and any other method is a single point on those. This sort of step missed our check against measurements. Against 6 measured barriers to the desorption of H₂ from Si, Ge and diamond, and of HCl and HBr from Ge, with zero-point terms added and the lowest of our mechanisms for each, r²SCAN+rVV10 was off by 0.33 eV on average (15% of their mean size), and too high in 4. On the same structures the error was 0.34 eV (15%) in HSE06-D3(BJ), 0.43 eV (19%) in rev-vdW-DF2, 0.49 eV (21%) in RPBE. Of 8 differences over 0.3 eV between those cases, r²SCAN+rVV10 had the right sign in 8, and was off by 0.63 eV (39%) on average. Most of the references rest on desorption peaks with an assumed prefactor, and are uncertain by about 15%. The largest misses, on diamond, are each for one mechanism. RPBE has no dispersion term, so can put a state that dispersion binds, as it does a large adsorbed molecule, far too high. The methods' agreement is therefore also counted without it. A value “on a cluster” is a hybrid's on the slab, corrected to the named method on a cluster that is cut from it, and so isn't independent of that hybrid's."], "members": [{"member": "strained by −3.0% in its plane", "r²SCAN+rVV10": 1.66, "HSE06-D3(BJ)": 1.7, "rev-vdW-DF2": 1.26, "RPBE": 1.31}, {"member": "strained by −1.5% in its plane", "r²SCAN+rVV10": 1.65, "HSE06-D3(BJ)": 1.7, "rev-vdW-DF2": 1.26, "RPBE": 1.32}, {"member": "none", "r²SCAN+rVV10": 1.66, "HSE06-D3(BJ)": 1.72, "rev-vdW-DF2": 1.33, "RPBE": 1.4, "ωB97M-V on a cluster": 2.23}, {"member": "strained by +1.5% in its plane", "r²SCAN+rVV10": 1.69, "HSE06-D3(BJ)": 1.76, "rev-vdW-DF2": 1.38, "RPBE": 1.44, "ωB97M-V on a cluster": 2.24}], "agreement": {"margin": 0.03, "all methods but RPBE and ωB97M-V on a cluster": {"on_each_member's_sign": {"agree": 4, "disagree": 0}, "on_each_pair's_order": {"agree": 1, "disagree": 0, "too_close_to_tell": 5}}, "all methods": {"on_each_member's_sign": {"agree": 4, "disagree": 0}, "on_each_pair's_order": {"agree": 1, "disagree": 0, "too_close_to_tell": 5}}, "HSE06-D3(BJ) against r²SCAN+rVV10": {"on_each_member's_sign": {"agree": 4, "disagree": 0}, "on_each_pair's_order": {"agree": 1, "disagree": 0, "too_close_to_tell": 5}, "mean_difference": 0.055, "mean_absolute_difference_as_percent_of_the_mean_size": 3.3, "mean_absolute_difference_in_changes_between_members_as_percent_of_their_mean_size": null}, "rev-vdW-DF2 against r²SCAN+rVV10": {"on_each_member's_sign": {"agree": 4, "disagree": 0}, "on_each_pair's_order": {"agree": 1, "disagree": 0, "too_close_to_tell": 5}, "mean_difference": -0.357, "mean_absolute_difference_as_percent_of_the_mean_size": 21.5, "mean_absolute_difference_in_changes_between_members_as_percent_of_their_mean_size": null}, "RPBE against r²SCAN+rVV10": {"on_each_member's_sign": {"agree": 4, "disagree": 0}, "on_each_pair's_order": {"agree": 1, "disagree": 0, "too_close_to_tell": 5}, "mean_difference": -0.297, "mean_absolute_difference_as_percent_of_the_mean_size": 17.9, "mean_absolute_difference_in_changes_between_members_as_percent_of_their_mean_size": null}, "ωB97M-V on a cluster against r²SCAN+rVV10": {"on_each_member's_sign": {"agree": 2, "disagree": 0}, "on_each_pair's_order": {"agree": 0, "disagree": 0, "too_close_to_tell": 1}, "mean_difference": 0.56, "mean_absolute_difference_as_percent_of_the_mean_size": 33.4, "mean_absolute_difference_in_changes_between_members_as_percent_of_their_mean_size": 66.7}}}, {"quantity": "the largest rise on the whole way from the reactants to the products, any desorption included, in eV", "methods_and_checks": ["Plane-wave PAW DFT on slabs in the DFT code, with no zero-point terms. A learned potential proposed the structures, r²SCAN+rVV10 converged them, and any other method is a single point on those. This sort of step missed our check against measurements. Against 6 measured barriers to the desorption of H₂ from Si, Ge and diamond, and of HCl and HBr from Ge, with zero-point terms added and the lowest of our mechanisms for each, r²SCAN+rVV10 was off by 0.33 eV on average (15% of their mean size), and too high in 4. On the same structures the error was 0.34 eV (15%) in HSE06-D3(BJ), 0.43 eV (19%) in rev-vdW-DF2, 0.49 eV (21%) in RPBE. Of 8 differences over 0.3 eV between those cases, r²SCAN+rVV10 had the right sign in 8, and was off by 0.63 eV (39%) on average. Most of the references rest on desorption peaks with an assumed prefactor, and are uncertain by about 15%. The largest misses, on diamond, are each for one mechanism. RPBE has no dispersion term, so can put a state that dispersion binds, as it does a large adsorbed molecule, far too high. The methods' agreement is therefore also counted without it. A value “on a cluster” is a hybrid's on the slab, corrected to the named method on a cluster that is cut from it, and so isn't independent of that hybrid's."], "members": [{"member": "strained by −3.0% in its plane", "r²SCAN+rVV10": 1.66, "HSE06-D3(BJ)": 1.7, "rev-vdW-DF2": 1.3, "RPBE": 1.32}, {"member": "strained by −1.5% in its plane", "r²SCAN+rVV10": 1.65, "HSE06-D3(BJ)": 1.7, "rev-vdW-DF2": 1.31, "RPBE": 1.32, "ωB97M-V on a cluster": 1.79}, {"member": "none", "r²SCAN+rVV10": 1.66, "HSE06-D3(BJ)": 1.72, "rev-vdW-DF2": 1.33, "RPBE": 1.4, "ωB97M-V on a cluster": 2.23}, {"member": "strained by +1.5% in its plane", "r²SCAN+rVV10": 1.69, "HSE06-D3(BJ)": 1.76, "rev-vdW-DF2": 1.38, "RPBE": 1.44, "ωB97M-V on a cluster": 2.24}], "agreement": {"margin": 0.03, "all methods but RPBE and ωB97M-V on a cluster": {"on_each_member's_sign": {"agree": 4, "disagree": 0}, "on_each_pair's_order": {"agree": 1, "disagree": 0, "too_close_to_tell": 5}}, "all methods": {"on_each_member's_sign": {"agree": 4, "disagree": 0}, "on_each_pair's_order": {"agree": 1, "disagree": 0, "too_close_to_tell": 5}}, "HSE06-D3(BJ) against r²SCAN+rVV10": {"on_each_member's_sign": {"agree": 4, "disagree": 0}, "on_each_pair's_order": {"agree": 1, "disagree": 0, "too_close_to_tell": 5}, "mean_difference": 0.055, "mean_absolute_difference_as_percent_of_the_mean_size": 3.3, "mean_absolute_difference_in_changes_between_members_as_percent_of_their_mean_size": null}, "rev-vdW-DF2 against r²SCAN+rVV10": {"on_each_member's_sign": {"agree": 4, "disagree": 0}, "on_each_pair's_order": {"agree": 1, "disagree": 0, "too_close_to_tell": 5}, "mean_difference": -0.335, "mean_absolute_difference_as_percent_of_the_mean_size": 20.1, "mean_absolute_difference_in_changes_between_members_as_percent_of_their_mean_size": null}, "RPBE against r²SCAN+rVV10": {"on_each_member's_sign": {"agree": 4, "disagree": 0}, "on_each_pair's_order": {"agree": 1, "disagree": 0, "too_close_to_tell": 5}, "mean_difference": -0.295, "mean_absolute_difference_as_percent_of_the_mean_size": 17.7, "mean_absolute_difference_in_changes_between_members_as_percent_of_their_mean_size": null}, "ωB97M-V on a cluster against r²SCAN+rVV10": {"on_each_member's_sign": {"agree": 3, "disagree": 0}, "on_each_pair's_order": {"agree": 1, "disagree": 0, "too_close_to_tell": 2}, "mean_difference": 0.42, "mean_absolute_difference_as_percent_of_the_mean_size": 25.2, "mean_absolute_difference_in_changes_between_members_as_percent_of_their_mean_size": null}}}, {"quantity": "the reaction energy, in eV", "methods_and_checks": ["Plane-wave PAW DFT on slabs in the DFT code, with no zero-point terms. A learned potential proposed the structures, r²SCAN+rVV10 converged them, and any other method is a single point on those. This sort of step missed our check against measurements. Against 6 measured barriers to the desorption of H₂ from Si, Ge and diamond, and of HCl and HBr from Ge, with zero-point terms added and the lowest of our mechanisms for each, r²SCAN+rVV10 was off by 0.33 eV on average (15% of their mean size), and too high in 4. On the same structures the error was 0.34 eV (15%) in HSE06-D3(BJ), 0.43 eV (19%) in rev-vdW-DF2, 0.49 eV (21%) in RPBE. Of 8 differences over 0.3 eV between those cases, r²SCAN+rVV10 had the right sign in 8, and was off by 0.63 eV (39%) on average. Most of the references rest on desorption peaks with an assumed prefactor, and are uncertain by about 15%. The largest misses, on diamond, are each for one mechanism. RPBE has no dispersion term, so can put a state that dispersion binds, as it does a large adsorbed molecule, far too high. The methods' agreement is therefore also counted without it. A value “on a cluster” is a hybrid's on the slab, corrected to the named method on a cluster that is cut from it, and so isn't independent of that hybrid's."], "members": [{"member": "strained by −3.0% in its plane", "r²SCAN+rVV10": 1.65, "HSE06-D3(BJ)": 1.67, "rev-vdW-DF2": 1.16, "RPBE": 1.06, "ωB97M-V on a cluster": 1.79}, {"member": "strained by −1.5% in its plane", "r²SCAN+rVV10": 1.65, "HSE06-D3(BJ)": 1.67, "rev-vdW-DF2": 1.17, "RPBE": 1.08, "ωB97M-V on a cluster": 1.79}, {"member": "none", "r²SCAN+rVV10": 1.65, "HSE06-D3(BJ)": 1.67, "rev-vdW-DF2": 1.18, "RPBE": 1.08, "ωB97M-V on a cluster": 1.8}, {"member": "strained by +1.5% in its plane", "r²SCAN+rVV10": 1.63, "HSE06-D3(BJ)": 1.68, "rev-vdW-DF2": 1.37, "RPBE": 1.26}], "agreement": {"margin": 0.03, "all methods but RPBE and ωB97M-V on a cluster": {"on_each_member's_sign": {"agree": 4, "disagree": 0}, "on_each_pair's_order": {"agree": 0, "disagree": 0, "too_close_to_tell": 6}}, "all methods": {"on_each_member's_sign": {"agree": 4, "disagree": 0}, "on_each_pair's_order": {"agree": 0, "disagree": 0, "too_close_to_tell": 6}}, "HSE06-D3(BJ) against r²SCAN+rVV10": {"on_each_member's_sign": {"agree": 4, "disagree": 0}, "on_each_pair's_order": {"agree": 0, "disagree": 0, "too_close_to_tell": 6}, "mean_difference": 0.0275, "mean_absolute_difference_as_percent_of_the_mean_size": 1.7, "mean_absolute_difference_in_changes_between_members_as_percent_of_their_mean_size": null}, "rev-vdW-DF2 against r²SCAN+rVV10": {"on_each_member's_sign": {"agree": 4, "disagree": 0}, "on_each_pair's_order": {"agree": 0, "disagree": 0, "too_close_to_tell": 6}, "mean_difference": -0.425, "mean_absolute_difference_as_percent_of_the_mean_size": 25.8, "mean_absolute_difference_in_changes_between_members_as_percent_of_their_mean_size": null}, "RPBE against r²SCAN+rVV10": {"on_each_member's_sign": {"agree": 4, "disagree": 0}, "on_each_pair's_order": {"agree": 0, "disagree": 0, "too_close_to_tell": 6}, "mean_difference": -0.525, "mean_absolute_difference_as_percent_of_the_mean_size": 31.9, "mean_absolute_difference_in_changes_between_members_as_percent_of_their_mean_size": null}, "ωB97M-V on a cluster against r²SCAN+rVV10": {"on_each_member's_sign": {"agree": 3, "disagree": 0}, "on_each_pair's_order": {"agree": 0, "disagree": 0, "too_close_to_tell": 3}, "mean_difference": 0.143, "mean_absolute_difference_as_percent_of_the_mean_size": 8.7, "mean_absolute_difference_in_changes_between_members_as_percent_of_their_mean_size": null}}}]}